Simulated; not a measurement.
{"material": "amorphous Fe₆₂B₃₃W₅", "nominal_atomic_percent": {"B": 33.0, "Fe": 62.0, "W": 5.0}, "how_its_cells_were_made": "The learned potential PET-OMat-S 1.0 cooled 4 melts of about 100 atoms (starting temperature 2500 to 2700 K) at 68 to 74 K/ps, with its pressure corrected to DFT's, to 45% of their starting temperature, and then to 300 K in a few ps. VASP, in r²SCAN at one k-point, with collinear spin from a ferromagnetic start, then relaxed each glass's atoms and volume at 0 K. So fast a quench leaves more disorder than a real glass has, and the composition may really crystallise or unmix.", "cell": "Number 4 of 4. One cell's values scatter about the glass's.", "atoms_in_the_cell": {"B": 34, "Fe": 63, "W": 5}, "structure": {"method": "A learned potential's quench, relaxed in r²SCAN by VASP.", "cubic_cell_side_angstrom": 10.002, "positions_angstrom": {"B": [[6.31, 2.75, 8.39], [0.78, 8.49, 9.4], [0.19, 7.2, 3.29], [2.3, 1.09, 4.16], [8.05, 0.46, 3.16], [2.85, 0.51, 7.76], [6.18, 7.46, 5.29], [4.35, 7.73, 3.32], [4.45, 9.58, 1.24], [3.37, 7.32, 7.82], [7.93, 3.61, 5.66], [3.0, 3.55, 6.61], [7.71, 4.81, 4.38], [7.34, 7.56, 2.04], [1.89, 2.39, 3.11], [1.65, 1.76, 0.2], [9.12, 0.81, 9.56], [0.42, 3.26, 3.74], [7.65, 6.5, 7.75], [5.33, 1.73, 5.39], [9.0, 1.66, 8.02], [3.95, 6.0, 3.1], [10.0, 6.96, 9.83], [8.89, 4.13, 0.93], [9.76, 3.82, 5.35], [2.26, 8.41, 5.34], [5.92, 5.26, 0.5], [3.2, 8.51, 2.08], [6.81, 9.6, 7.43], [1.03, 6.0, 2.38], [7.61, 8.31, 8.31], [6.53, 2.78, 2.42], [2.76, 4.65, 9.45], [7.63, 5.2, 0.38]], "Fe": [[1.78, 6.43, 8.9], [7.18, 1.64, 6.48], [6.39, 8.57, 3.62], [2.9, 6.17, 1.28], [9.01, 8.83, 2.61], [2.65, 0.7, 2.0], [2.04, 6.54, 6.34], [5.08, 1.04, 7.81], [8.98, 6.5, 1.45], [9.58, 1.94, 6.11], [3.74, 9.54, 4.14], [2.32, 7.03, 3.71], [0.97, 0.63, 8.61], [4.0, 2.26, 3.52], [5.66, 9.17, 9.47], [8.74, 8.79, 0.11], [8.46, 9.94, 5.05], [3.74, 5.23, 7.57], [3.57, 1.0, 9.76], [0.42, 2.75, 1.71], [5.19, 3.35, 6.8], [7.83, 7.95, 6.19], [2.8, 3.16, 1.02], [9.06, 9.7, 7.48], [6.38, 5.0, 8.46], [6.37, 5.49, 6.06], [4.63, 3.58, 9.41], [8.26, 2.61, 3.78], [0.16, 7.95, 5.33], [3.45, 1.58, 5.99], [9.92, 2.81, 9.43], [1.57, 8.58, 7.47], [2.55, 2.57, 8.33], [1.15, 7.82, 1.38], [1.36, 9.16, 3.47], [9.05, 5.28, 8.99], [6.04, 3.5, 4.44], [6.89, 3.26, 0.32], [8.22, 6.8, 4.01], [4.44, 6.34, 9.49], [6.71, 9.6, 1.53], [8.12, 3.53, 7.69], [1.7, 2.9, 5.19], [8.89, 5.55, 6.23], [6.2, 1.07, 3.62], [5.9, 6.12, 3.72], [5.75, 9.64, 5.68], [5.21, 7.41, 1.52], [0.79, 5.45, 4.68], [0.14, 1.12, 3.57], [7.23, 4.7, 2.33], [7.22, 1.03, 9.06], [2.16, 4.41, 2.99], [3.69, 9.09, 6.68], [0.51, 0.22, 1.01], [8.25, 1.51, 1.42], [1.33, 0.27, 5.84], [7.01, 7.08, 9.91], [4.17, 7.13, 5.31], [9.46, 4.74, 2.91], [0.9, 4.95, 0.57], [5.26, 1.58, 1.26], [9.6, 7.32, 7.83]], "W": [[3.76, 4.67, 4.9], [4.79, 4.27, 2.06], [0.98, 4.42, 7.36], [5.61, 7.54, 7.53], [3.02, 8.63, 9.74]]}}, "density": {"method": "The volume that VASP's r²SCAN gave after the learned potential's quench.", "known_error": "Against 31 measured amorphous metals it was 3% high on average, and its root-mean-square error in a change was 9%.", "g_per_cm3": 7.97}}